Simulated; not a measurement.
{"formula": "Hf3Ti3CoAs2", "space_group": "P-62m", "property": "optical response and colour of a metal", "method": {"name": "r²SCAN", "program": "dft", "known_error": "In our tests on 21 metals, its reflectance near 633 nm missed the measured one by 4 percentage points in the median, but by 19 to 28 in copper, TiN and AuAl₂, and in an earlier test by 38 in VN."}, "notes": ["The spectrum is that of independent particles, without local fields or spin–orbit coupling. The free electrons' damping isn't calculated, but taken as 0.1 eV. The transitions between bands are smeared by 0.1 eV, and their lifetimes, which would smooth peaks and dips, are left out.", "A reflectance is a flat surface's at normal incidence, and the colour is that of its mirror reflection in daylight. They and ε are means over polarisations. The film is free-standing and has that mean ε, and the sunlight is AM1.5G. The sphere is far smaller than the wavelength, and a value for a range is a mean over photon energy. The dip is the lowest clear local minimum from 390 to 750 nm, and its place is only rough.", "The lowest plasmon is taken as the first energy at which ε₁ rises through zero with an ε₂ under 2, or under 5 if that zero is sharp. The strongest peak of energy loss can lie far higher. Over 8 eV ε₁ often grazes zero, so the plasmon can be many eV wide, and another zero could have counted. Its energy hasn't been tested against measurement.", "The remaining notes are on the crystal's structure and ground state.", "r²SCAN puts the magnetic metals Cr, Fe and Co too low in energy beside many of their compounds, so one that has been made can seem unstable, most of all where that element is among its competing phases."], "structure": {"cell": {"a": 7.123, "c": 3.471}, "sites": [["Hf", "3f", 0.4067, 0, 0], ["Ti", "3g", 0.7589, 0, 0.5], ["Co", "1a", 0, 0, 0], ["As", "2d", "1/3", "2/3", 0.5]], "relaxed_in": "r²SCAN", "starting_structure": "a calculated one from the Open Quantum Materials Database"}, "values": {"unscreened_plasma_energy_of_free_electrons_eV": 3.16, "least_unscreened_plasma_energy_over_polarisations_eV": 1.95, "polarisation_of_plasmon_and_onset": "along c", "lowest_plasmon_eV": 18.68, "interband_onset_eV": null, "reflectance_percent": {"450 nm": 43, "550 nm": 46, "633 nm": 54, "650 nm": 54}, "permittivity_at_633_nm": {"ε1": 0.2, "ε2": 19}, "dip_in_reflectance": {"wavelength_nm": 440, "reflectance_percent": 43}, "interband_ε2": {"0.5 eV": 62, "0.75 eV": 42, "1 eV": 28, "1.25 eV": 36, "1.5 eV": 28, "2 eV": 18, "3 eV": 18, "5 eV": 11}, "colour_CIELAB": {"L*": 75, "a*": 5, "b*": 4, "C*": 7}, "sunlight_absorbed_by_an_opaque_piece_percent": 45, "daylight_through_a_10_nm_film_percent": 29, "width_of_hyperbolic_range_eV": 0.0, "absorption_of_a_small_sphere_in_water_um2_per_um3": {"400 to 700 nm": 13, "700 to 1350 nm": 4.6}, "mean_interband_ε2_from_800_to_2500_nm": 37}, "ground_state": {"method": "r²SCAN", "program": "dft", "energy_above_hull_meV_per_atom": 13, "magnetic_order": "none"}, "notes_on_the_results": {"notes": ["The free electrons' plasma energy is 3.16 eV (2.0 across c and 4.7 along c). The plasmon is given for light polarised along c, where the crystal conducts best. That polarisation's ε₁ first rises through zero at 0.96 eV, but with an ε₂ of 31 that is too damped to count as a plasmon. The lowest zero that is sharp, or has little loss, is the plasmon at 18.68 eV.", "Up to 8 eV, the mean ε₂ of the transitions between bands has local peaks of 61 at 0.5 eV and 19 at 3.2 eV. For light polarised along c, the ε₂ of the transitions between bands is already over 1 at 0.3 eV, the lowest energy that is looked at, so no onset is given. A clear window, in which it stays under 1 just above the plasmon, is looked for only where the plasmon lies under 5 eV.", "At 633 nm, by axis, ε is 3.5 + 19i across c and −6.3 + 20i along c. Depending on the polarisation, it reflects 50% across c and 60% along c, a contrast of 10 points.", "The absorption of a small sphere of it in water has no strong, clear peak between 0.5 and 5 eV, but rises to 45 μm² per μm³ by 5 eV. The sphere's plasmon needs ε₁ near −3.5 and a small ε₂.", "From 1.23 eV to 2.27 eV, ε₁ is negative for one polarisation and positive for another, and that is the widest of several such stretches. But to count as hyperbolic it has to be larger in size than ε₂ in both, and no such range is 0.05 eV wide. Within that stretch it comes nearest at 1.36 eV, where ε is 7.6 + 33i across c and −8.4 + 36i along c."]}, "run_times": {"this_property": ["r²SCAN single point with independent-particle optics (9 atoms, 468 k-points, 164 bands, k·p interpolation between the k-points): 1.9 min on 4 vCPUs (AMD EPYC)."]}}